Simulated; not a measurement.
{"formula": "C6H8AgN3O2", "space_group": "P2_1", "property": "spin–orbit splittings at the band edges", "method": {"name": "r²SCAN with spin–orbit coupling", "program": "dft", "known_error": "In our tests on 11 semiconductors with no atom heavier than tellurium, r²SCAN's split-off energies were typically 5% under the measured ones (in Carrier and Wei, arXiv:cond-mat/0403409), while its gaps are usually too narrow, and its spin splittings have had only one test against measurement (Sakano et al., arXiv:1205.3005)."}, "notes": ["The bands, and so the gap, were made self-consistent with spin–orbit coupling, with no atom moved.", "Coordinates of k are in the reciprocal axes of the conventional cell.", "The remaining notes are on the crystal's structure and ground state.", "r²SCAN+rVV10 puts Cu's and Ag's filled d levels too high, so such a compound's gap is typically 0.6 to 1.1 eV too narrow, and can close."], "values": {"r²SCAN_gap_without_the_coupling_eV": 4.24, "r²SCAN_gap_with_the_coupling_eV": 4.22, "valence_top_at": "near k = (0, 0.42, 0)", "conduction_bottom_at": "near k = (0.08, 0, 0.17)", "valence_spin_splitting_meV": 0, "conduction_spin_splitting_meV": 7, "conduction_spin_splitting_coefficient_α_eV_Å": "under 0.05"}, "structure": {"cell": {"a": 5.697, "b": 7.334, "c": 9.015, "beta": 104.24}, "sites": [["Ag", "2a", -0.009, 0.0005, 0.2884], ["C", "2a", 0.1663, 0.4404, 0.4079], ["C", "2a", 0.4421, 0.3498, 0.6074], ["C", "2a", 0.4075, 0.9657, 0.119], ["C", "2a", 0.4376, 0.906, 0.9613], ["C", "2a", 0.4614, 0.8011, 0.2286], ["C", "2a", 0.5347, 0.3298, 0.4814], ["O", "2a", 0.2519, 0.8697, 0.8593], ["O", "2a", 0.346, 0.395, 0.0518], ["N", "2a", 0.1635, 0.0396, 0.108], ["N", "2a", 0.211, 0.4205, 0.5586], ["N", "2a", 0.3583, 0.387, 0.3577], ["H", "2a", -0.0015, 0.4862, 0.3331], ["H", "2a", 0.0474, 0.9768, 0.0178], ["H", "2a", 0.1661, 0.1741, 0.0793], ["H", "2a", 0.3672, 0.387, 0.2433], ["H", "2a", 0.2967, 0.7196, 0.213], ["H", "2a", 0.2957, 0.7761, 0.5318], ["H", "2a", 0.4032, 0.215, 0.805], ["H", "2a", 0.4606, 0.5737, 0.839]], "relaxed_in": "r²SCAN+rVV10", "starting_structure": "a measured one from the Crystallography Open Database"}, "ground_state": {"method": "r²SCAN+rVV10", "program": "dft", "energy_above_hull_meV_per_atom": 181, "magnetic_order": "none"}, "notes_on_the_results": {"notes": ["Without the coupling, neither edge is a threefold level that lies clear of the other bands, so no split-off energy is given.", "Spins at the valence edge: the band's two branches lie within 1 meV of each other. At the zone-boundary point k = (0, 0.5, 0) the level is fourfold, or nearly, so no one linear coefficient describes it.", "Spins at the conduction edge: the band's two branches lie 6.9 meV apart. The edge lies 0.170 Å⁻¹ from Γ, where time reversal makes them meet, and 2.8 meV lower than the band there. Near Γ they have no splitting that is linear in k, or one with a coefficient under 0.05 eV Å. The fit gives about 0.042, which is too small to be resolved here.", "The remaining notes are on the crystal's structure and ground state.", "Its volume ends 5% smaller than in the measured structure from which it began. The calculation leaves out thermal and zero-point expansion."]}, "run_times": {"this_property": ["r²SCAN single point (40 atoms, 30 k-points): 13 s on 4 vCPUs (AMD EPYC).", "r²SCAN single point (40 atoms, 120 k-points): 19 s on 16 vCPUs (AMD EPYC).", "r²SCAN single point with band energies, 3 runs (40 atoms, 30 k-points): from 10 s (bands at 8 k-points) to 27 s (bands at 76 k-points) on 16 vCPUs (AMD EPYC), summing to 48 s.", "r²SCAN+SOC single point with band energies (40 atoms, 30 k-points, with a search for the band edges over many further k-points): 1.9 min on 16 vCPUs (AMD EPYC).", "Together these used 48 vCPU-minutes."]}}